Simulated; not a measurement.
{"formula": "Zn4Se3S", "space_group": "P-43m", "property": "spin–orbit splittings at the band edges", "method": {"name": "r²SCAN with spin–orbit coupling", "program": "dft", "known_error": "In our tests on 11 semiconductors with no atom heavier than tellurium, r²SCAN's split-off energies were typically 5% under the measured ones (in Carrier and Wei, arXiv:cond-mat/0403409), while its gaps are usually too narrow, and its spin splittings have had only one test against measurement (Sakano et al., arXiv:1205.3005)."}, "notes": ["The bands, and so the gap, were made self-consistent with spin–orbit coupling, with no atom moved.", "The remaining notes are on the crystal's structure and ground state.", "The gap in r²SCAN is typically 20 to 30% too narrow, by our tests."], "structure": {"cell": {"a": 5.597}, "sites": [["Zn", "4e", 0.2436, 0.2436, 0.2436], ["Se", "3c", 0, 0.5, 0.5], ["S", "1a", 0, 0, 0]], "relaxed_in": "r²SCAN", "starting_structure": "an ordered model of a disordered alloy, made by putting other elements into a structure from the Materials Project or the Crystallography Open Database and relaxing it with the learned potential PET-OMat"}, "values": {"r²SCAN_gap_without_the_coupling_eV": 2.01, "r²SCAN_gap_with_the_coupling_eV": 1.91, "valence_top_at": "Γ", "conduction_bottom_at": "Γ", "valence_split_off_energy_eV": 0.31, "valence_spin_splitting_meV": 0, "conduction_spin_splitting_meV": 0, "conduction_spin_splitting_coefficient_α_eV_Å": "under 0.05"}, "ground_state": {"method": "r²SCAN", "program": "dft", "energy_above_hull_meV_per_atom": 7, "magnetic_order": "none"}, "notes_on_the_results": {"notes": ["Without the coupling, the valence edge at Γ is a threefold level. With it, the edge there is fourfold, counting spins, and a twofold level lies 307 meV lower, which is the split-off energy.", "Without the coupling, the conduction edge isn't a threefold level that lies clear of the other bands, so it gets no split-off energy.", "Spins at the valence edge: the band's two branches lie within 1 meV of each other. At Γ the level is fourfold, or nearly, so no one linear coefficient describes it.", "Spins at the conduction edge: the band's two branches lie within 1 meV of each other. Near Γ they have no splitting that is linear in k, or one with a coefficient under 0.05 eV Å."]}, "run_times": {"this_property": ["r²SCAN+SOC single point with band energies (8 atoms, 54 k-points, with a search for the band edges over many further k-points): 17 s on 16 vCPUs (AMD EPYC)."]}}